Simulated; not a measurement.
{"formula": "BaGaAlS4", "space_group": "P4/nbm", "property": "phonon spectrum", "method": {"name": "harmonic phonons by finite displacements in r²SCAN+rVV10", "program": "The DFT code for the forces and phonopy 4.13 for the interpolation, with our own scripts for the force constants and sums", "known_error": "In our tests of r²SCAN on insulators without moments, the highest optical frequency at Γ, without any longitudinal shift, was typically 1.3% from the measured one (91 crystals) and the entropy at 298 K 1.2% (62), with nine in ten within about 6 and 4%, but one soft polar mode was 30% too low."}, "notes": ["The force constants are from frozen waves at 6 distinct wavevectors, on a superlattice that is at least 11 Å across.", "The LO–TO splitting is from Born charges and ε∞ found by perturbation theory with r²SCAN.", "The optical frequencies at Γ are without the shift of the longitudinal modes.", "The sums over the modes are given whether or not the crystal survives to each temperature, and leave out anharmonicity and thermal expansion.", "An instability between the calculated wavevectors could be missed, as could a weak one to a uniform strain.", "The Debye temperature is that of a Debye spectrum with the same mean frequency, and can lie far from the usual one, which rests on the sound waves.", "The dispersion's lines are in the reciprocal axes of the conventional cell, and run from Γ up to the wave that doubles the primitive cell. A point with * is interpolated, which is least sure for the lowest branches, and can make a real mode imaginary. At ζ = 0 the longitudinal modes have their shift for that direction.", "The remaining notes are on the crystal's structure and ground state.", "The gap in r²SCAN+rVV10 is typically 20 to 30% too narrow, by our tests."], "values": {"has_imaginary_modes": false, "highest_frequency_cm-1": 501, "optical_frequencies_at_gamma_cm-1": [37, 60, 60, 80, 88, 105, 105, 116, 116, 128, 145, 145, 145, 151, 151, 179, 200, 200, 200, 207, 207, 241, 245, 302, 302, 307, 319, 319, 320, 332, 347, 358, 361, 431, 431, 456, 456, 477, 480], "highest_longitudinal_frequency_at_gamma_cm-1": 501, "frequencies_at_zone_boundary_cm-1": {"X": [39, 39, 44, 44, 76, 76, 81, 81, 94, 94, 110, 110, 141, 141, 148, 148, 148, 148, 187, 187, 202, 202, 212, 212, 243, 243, 309, 309, 309, 309, 320, 320, 341, 341, 359, 359, 442, 442, 458, 458, 479, 479], "A": [40, 40, 73, 73, 95, 95, 97, 97, 104, 104, 118, 118, 121, 121, 164, 164, 168, 168, 171, 171, 178, 178, 207, 207, 215, 215, 304, 304, 324, 324, 325, 325, 348, 348, 375, 375, 442, 442, 446, 446, 484, 484], "Z": [50, 50, 56, 72, 72, 74, 93, 93, 98, 98, 132, 132, 138, 138, 155, 158, 161, 169, 170, 170, 184, 184, 205, 205, 216, 216, 305, 305, 318, 318, 320, 334, 348, 351, 372, 394, 440, 440, 442, 442, 474, 501], "R": [52, 52, 66, 66, 80, 80, 96, 96, 101, 101, 121, 121, 134, 134, 165, 165, 165, 165, 172, 172, 178, 178, 210, 210, 213, 213, 310, 310, 311, 311, 329, 329, 350, 350, 377, 377, 442, 442, 445, 445, 486, 486], "M": [54, 54, 70, 70, 73, 73, 73, 73, 88, 88, 115, 115, 138, 138, 143, 143, 153, 153, 186, 186, 205, 205, 206, 206, 243, 243, 301, 301, 313, 313, 324, 324, 340, 340, 360, 360, 432, 432, 461, 461, 480, 480]}, "dispersion_cm-1": {"(ζ, 0, 0)": {"ζ = 0": [0, 0, 0, 37, 60, 60, 80, 88, 105, 112, 116, 116, 128, 145, 145, 151, 151, 152, 179, 200, 200, 200, 207, 219, 241, 245, 302, 307, 312, 319, 319, 320, 332, 347, 358, 361, 431, 456, 456, 460, 477, 480], "ζ = 1/4*": [22, 25, 42, 45, 54, 70, 78, 82, 107, 108, 109, 114, 133, 144, 146, 149, 149, 150, 182, 193, 200, 205, 206, 217, 242, 244, 303, 308, 311, 315, 320, 320, 336, 345, 358, 360, 434, 452, 457, 460, 478, 480], "ζ = 1/2": [39, 39, 44, 44, 76, 76, 81, 81, 94, 94, 110, 110, 141, 141, 148, 148, 148, 148, 187, 187, 202, 202, 212, 212, 243, 243, 309, 309, 309, 309, 320, 320, 341, 341, 359, 359, 442, 442, 458, 458, 479, 479]}, "(ζ, ζ, 0)": {"ζ = 0": [0, 0, 0, 37, 60, 60, 80, 88, 105, 112, 116, 116, 128, 145, 145, 151, 151, 152, 179, 200, 200, 200, 207, 219, 241, 245, 302, 307, 312, 319, 319, 320, 332, 347, 358, 361, 431, 456, 456, 460, 477, 480], "ζ = 1/4*": [35, 36, 46, 59, 62, 68, 77, 79, 97, 105, 113, 114, 136, 141, 145, 145, 152, 153, 182, 191, 203, 205, 208, 211, 243, 244, 301, 307, 313, 313, 321, 322, 337, 344, 359, 360, 432, 445, 459, 461, 478, 480], "ζ = 1/2": [54, 54, 70, 70, 73, 73, 73, 73, 88, 88, 115, 115, 138, 138, 143, 143, 153, 153, 186, 186, 205, 205, 206, 206, 243, 243, 301, 301, 313, 313, 324, 324, 340, 340, 360, 360, 432, 432, 461, 461, 480, 480]}, "(0, 0, ζ)": {"ζ = 0": [0, 0, 0, 37, 60, 60, 87, 88, 105, 105, 116, 116, 128, 145, 145, 145, 151, 151, 179, 200, 200, 200, 207, 207, 241, 252, 302, 302, 307, 319, 319, 320, 347, 358, 361, 390, 431, 431, 456, 456, 477, 501], "ζ = 1/4*": [32, 32, 48, 62, 64, 64, 97, 97, 110, 113, 113, 114, 137, 137, 138, 144, 144, 154, 174, 194, 203, 203, 211, 211, 216, 231, 303, 303, 313, 319, 319, 326, 351, 356, 364, 392, 434, 434, 450, 450, 475, 501], "ζ = 1/2": [50, 50, 56, 72, 72, 74, 93, 93, 98, 98, 132, 132, 138, 138, 155, 158, 161, 169, 170, 170, 184, 184, 205, 205, 216, 216, 305, 305, 318, 318, 320, 334, 348, 351, 372, 394, 440, 440, 442, 442, 474, 501]}}, "density_of_states": {"bin_width_cm-1": 40, "percent_of_modes": [1, 12, 13, 15, 7, 12, 1, 10, 10, 4, 2, 9, 3]}, "mean_frequency_cm-1": 227, "mean_frequency_by_element_cm-1": {"Ba": 83, "Ga": 183, "Al": 341, "S": 246}, "debye_temperature_of_the_mean_frequency_K": 436, "widest_gap_cm-1": 49, "branch_groups": [{"branches": 26, "range_cm-1": [0, 252], "kinetic_energy_percent": {"S": 52, "Ba": 23, "Ga": 17}}, {"branches": 10, "range_cm-1": [301, 394], "kinetic_energy_percent": {"S": 83, "Ga": 14}}, {"branches": 4, "range_cm-1": [431, 462], "kinetic_energy_percent": {"Al": 56, "S": 40}}, {"branches": 2, "range_cm-1": [474, 501], "kinetic_energy_percent": {"Al": 66, "S": 31}}], "zero_point_energy_meV_per_atom": 42.3, "vibrational_free_energy_meV_per_atom": {"50 K": 42, "100 K": 38, "200 K": 22, "298 K": -4, "600 K": -124, "1000 K": -341}, "vibrational_entropy_J_per_K_mol_atoms": {"50 K": 3.4, "100 K": 9.8, "200 K": 21.1, "298 K": 29.4, "600 K": 45.7, "1000 K": 58.2}, "isochoric_heat_capacity_J_per_K_mol_atoms": {"50 K": 6.1, "100 K": 12.6, "200 K": 19.5, "298 K": 22.1, "600 K": 24.1, "1000 K": 24.6}, "isochoric_specific_heat_at_298_K_J_per_g_K": 0.426, "mean_on_site_force_constant_N_per_m": {"Ba": 68, "Ga": 189, "Al": 222, "S": 138}, "rms_displacement_along_one_axis_at_298_K_Å": {"Ba": 0.116, "Ga": 0.103, "Al": 0.1, "S": 0.106}, "rms_displacement_along_one_axis_at_0_K_Å": {"Ba": 0.042, "Ga": 0.045, "Al": 0.052, "S": 0.054}, "rms_displacement_by_axis_at_298_K_Å": {"Ba": {"c": 0.139, "perpendicular to c": 0.102}, "Ga": {"c": 0.078, "perpendicular to c": 0.114}, "Al": {"c": 0.085, "perpendicular to c": 0.107}, "S": {"c": 0.096, "perpendicular to c": 0.111}}}, "structure": {"origin_choice": 2, "cell": {"a": 7.745, "c": 5.927}, "sites": [["Ba", "2a", 0.25, 0.25, 0], ["Ga", "2d", 0.75, 0.25, 0.5], ["Al", "2c", 0.75, 0.25, 0], ["S", "8m", 0.0925, 0.9075, 0.2464]], "relaxed_in": "r²SCAN+rVV10", "starting_structure": "a calculated one, made by putting other elements into a structure from the Materials Project or the Crystallography Open Database and relaxing it with the learned potential PET-OMat"}, "ground_state": {"method": "r²SCAN+rVV10", "program": "dft", "energy_above_hull_meV_per_atom": 12, "magnetic_order": "none"}, "notes_on_the_results": {"notes": ["The zone's boundary is listed only where a wave doubles the cell. The softest mode there has 48% of its kinetic energy on Ba, 28% on S and 17% on Ga. Ba moves furthest."]}, "run_times": {"this_property": ["r²SCAN+rVV10 single point (14 atoms, 64 k-points): 13 s on 4 vCPUs (AMD EPYC).", "r²SCAN+rVV10 single point, 35 runs: from 7 s (14 atoms, 64 k-points) to 19 s (28 atoms, 32 k-points) on 16 vCPUs, summing to 8.3 min.", "r²SCAN DFPT permittivity and Born charges with their ground state (14 atoms, 36 k-points, further k-points of its own for the field's response): 13 s on 16 vCPUs (AMD EPYC).", "phonopy, phonon spectrum and thermal properties from given force constants (14 atoms): 4 s on 4 vCPUs (Intel Xeon).", "phonopy, phonon density of states from given force constants (14 atoms): 2 s on 4 vCPUs (Intel Xeon).", "phonopy, phonon dispersion from given force constants (14 atoms): 2 s on 4 vCPUs (Intel Xeon).", "Together these used 2.3 vCPU-hours."]}}